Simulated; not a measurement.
{"formula": "Tl2UO2F4", "space_group": "C2/m", "property": "spin–orbit splittings at the band edges", "method": {"name": "r²SCAN with spin–orbit coupling", "program": "dft", "known_error": "In our tests on 11 semiconductors with no atom heavier than tellurium, r²SCAN's split-off energies were typically 5% under the measured ones (in Carrier and Wei, arXiv:cond-mat/0403409), while its gaps are usually too narrow, and its spin splittings have had only one test against measurement (Sakano et al., arXiv:1205.3005)."}, "notes": ["The bands, and so the gap, were made self-consistent with spin–orbit coupling, with no atom moved.", "The crystal has an inversion, which with time reversal keeps every level twofold, so no band's spins are split.", "Coordinates of k are in the reciprocal axes of the conventional cell.", "The remaining notes are on the crystal's structure and ground state.", "Where empty 5f levels set the gap, that in r²SCAN+rVV10 can be far narrower than a hybrid functional's, and we haven't tested it against measurement.", "With spin–orbit coupling a gap in r²SCAN+rVV10 is usually too narrow, so it needn't be nearer the real one than the gap without."], "values": {"r²SCAN_gap_without_the_coupling_eV": 2.37, "r²SCAN_gap_with_the_coupling_eV": 2.22, "valence_top_at": "zone-boundary point k = (1, 0, −0.5)", "conduction_bottom_at": "near k = (0, 0.67, 0.5)", "valence_spin_splitting_meV": 0, "valence_spin_splitting_coefficient_α_eV_Å": 0, "conduction_spin_splitting_meV": 0, "conduction_spin_splitting_coefficient_α_eV_Å": 0}, "structure": {"cell": {"a": 10.413, "b": 6.322, "c": 4.732, "beta": 92.18}, "sites": [["Tl", "4i", 0.3363, 0, 0.6702], ["U", "2a", 0, 0, 0], ["O", "4i", 0.14, 0, 0.2416], ["F", "8j", 0.0896, 0.2565, 0.7644]], "relaxed_in": "r²SCAN+rVV10", "starting_structure": "a calculated one, made by putting other elements into a structure from the Materials Project or the Crystallography Open Database and relaxing it with the learned potential PET-OMat"}, "ground_state": {"method": "r²SCAN+rVV10", "program": "dft", "energy_above_hull_meV_per_atom": 0, "magnetic_order": "none"}, "notes_on_the_results": {"notes": ["Without the coupling, neither edge is a threefold level that lies clear of the other bands, so no split-off energy is given."]}, "run_times": {"this_property": ["r²SCAN single point, 2 runs (9 atoms): 6 s (60 k-points) and 25 s (252 k-points) on 4 vCPUs (Intel Xeon).", "r²SCAN single point with band energies, 2 runs (9 atoms, 60 k-points): 15 s (bands at 31 k-points) and 34 s (bands at 127 k-points) on 4 vCPUs (Intel Xeon).", "r²SCAN+SOC single point with band energies (9 atoms, 60 k-points, with a search for the band edges over many further k-points): 8 s on 16 vCPUs (Intel Xeon).", "Together these used 7.5 vCPU-minutes."]}}